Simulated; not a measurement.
{"formula": "Y2Mn3RuSi4", "space_group": "P-4m2", "property": "magnetic moments under pressure", "method": {"name": "r²SCAN, from cells of slightly less and more volume with the shape and atoms relaxed, at 0 K", "program": "dft", "known_error": "In our tests of r²SCAN on three strongly magnetic metals, the net moment's fall with pressure was within 12% of the measured one in two of them, but three times too small in YFe₂, and in 29 crystals whose d ln m/d ln V was 1 or more, another meta-GGA found no magnetic order in half, and typically differed by a factor of two in the rest."}, "notes": ["The remaining notes are on the crystal's structure and ground state.", "r²SCAN can give a metal moments that are too large, or that the real one lacks, and can choose the wrong order."], "structure": {"cell": {"a": 3.996, "c": 10.369}, "sites": [["Y", "2g", 0, 0.5, 0.2535], ["Mn", "1a", 0, 0, 0], ["Mn", "1b", 0.5, 0.5, 0], ["Mn", "1c", 0.5, 0.5, 0.5], ["Ru", "1d", 0, 0, 0.5], ["Si", "2g", 0, 0.5, 0.6285], ["Si", "2g", 0, 0.5, 0.8618]], "relaxed_in": "r²SCAN", "starting_structure": "a guess, made by putting other elements into another crystal's structure, and relaxing or resizing it with learned potentials"}, "values": {"log_moment_slope_with_log_volume": 0.9, "hydrostatic_bulk_modulus_GPa": 116}, "ground_state": {"method": "r²SCAN", "program": "dft", "energy_above_hull_meV_per_atom": 0, "magnetic_order": "ferrimagnetic"}, "notes_on_the_results": {"notes": ["With 2% less and more volume (steps of 0.02 in ln V), and the shape and atoms relaxed, in the same magnetic order, the pressure changes by +2.42 and −2.22 GPa, which is a bulk modulus of 116 GPa. Each 1% of volume changes a by 0.34% and c by 0.32%.", "The integral of the spin density's size, which is 1.18 μB per atom, changes by −1.85% when squeezed and by +1.77% when stretched, so d ln m/d ln V is 0.90. The net moment changes by +0.018 and −0.014 μB per formula unit."]}, "run_times": {"this_property": ["r²SCAN relaxation in a fixed cell, 5 runs (10 atoms, 588 k-points, spin-polarised): from 21 s (1 step) to 42 s (4 steps) on 16 vCPUs (AMD EPYC), summing to 2.4 min."]}}